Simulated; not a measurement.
{"formula": "Sc7In3N2", "space_group": "Cmmm", "property": "shifts of the vibrations at Γ with pressure", "method": {"name": "harmonic modes at Γ, from force constants by perturbation theory in r²SCAN, in cells with 2% less and more volume, with the shape and atoms relaxed", "program": "The DFT code, with our own scripts for the modes and their slopes", "known_error": "In our only test on a metal, Sb, the slope was nearly twice the measured one, while in 14 insulators without moments, half of 62 measured slopes, all under 10 cm⁻¹ per GPa, were met within 0.4."}, "notes": ["A Grüneisen parameter is −d ln ν/d ln V, and a slope is that times the frequency over the bulk modulus, both at zero pressure and 0 K.", "In our tests, two codes' Grüneisen parameters differed by up to 0.15 for lines above 170 cm⁻¹, and mostly by up to 0.4 for those from 90 to 150, and none under 90 was compared. For a line near 90 cm⁻¹ that pressure softens fast, they were −5.9 and −4.4.", "In our tests on 20 non-magnetic metals in r²SCAN, 1.5 times the k-points along each axis changed the highest line's Grüneisen parameter by 3% or less in 18, and by 10 and 14% in the other two.", "The k-points can move a metal's low modes far: in our tests a denser mesh raised one by half in one metal, and made a large imaginary one real in another."], "caution": "Some of these results are doubtful; see the notes after them.", "structure": {"cell": {"a": 4.481, "b": 22.636, "c": 4.399}, "sites": [["Sc", "2a", 0, 0, 0], ["Sc", "4i", 0, 0.1975, 0], ["Sc", "4i", 0, 0.3988, 0], ["Sc", "4j", 0, 0.0967, 0.5], ["In", "2c", 0.5, 0, 0.5], ["In", "4j", 0, 0.3047, 0.5], ["N", "4i", 0, 0.0983, 0]], "relaxed_in": "r²SCAN", "starting_structure": "a calculated one from the Alexandria database"}, "values": {"highest_mode_slope_cm-1_per_GPa": 8.5, "highest_mode_gruneisen_parameter": 1.69, "least_gruneisen_parameter_of_modes_from_50_cm-1": 0.75, "modes": [{"frequency_cm-1": 79, "symmetry": "B1g", "allowed_in": "Raman", "gruneisen_parameter": 1.5, "slope_cm-1_per_GPa": 1.2, "kinetic_energy_and_motion": "In 77%, Sc 21%"}, {"frequency_cm-1": 91, "symmetry": "B3g", "allowed_in": "Raman", "gruneisen_parameter": 2.2, "slope_cm-1_per_GPa": 2.1, "kinetic_energy_and_motion": "In 67%, Sc 31%"}, {"frequency_cm-1": 96, "symmetry": "B3u", "allowed_in": "infrared", "gruneisen_parameter": 1.0, "slope_cm-1_per_GPa": 1.0, "kinetic_energy_and_motion": "In 85%"}, {"frequency_cm-1": 102, "symmetry": "B1u", "allowed_in": "infrared", "gruneisen_parameter": 0.9, "slope_cm-1_per_GPa": 1.0, "kinetic_energy_and_motion": "In 88%"}, {"frequency_cm-1": 105, "symmetry": "Ag", "allowed_in": "Raman", "gruneisen_parameter": 2.2, "slope_cm-1_per_GPa": 2.4, "kinetic_energy_and_motion": "In 95%"}, {"frequency_cm-1": 117, "symmetry": "B2u", "allowed_in": "infrared", "gruneisen_parameter": 1.5, "slope_cm-1_per_GPa": 1.8, "kinetic_energy_and_motion": "In 96%"}, {"frequency_cm-1": 149, "symmetry": "B2u", "allowed_in": "infrared", "gruneisen_parameter": 1.7, "slope_cm-1_per_GPa": 2.6, "kinetic_energy_and_motion": "In 53%, Sc 45%"}, {"frequency_cm-1": 152, "symmetry": "B3u", "allowed_in": "infrared", "gruneisen_parameter": 1.5, "slope_cm-1_per_GPa": 2.4, "kinetic_energy_and_motion": "In 54%, Sc 43%"}, {"frequency_cm-1": 155, "symmetry": "B1g", "allowed_in": "Raman", "gruneisen_parameter": 1.4, "slope_cm-1_per_GPa": 2.2, "kinetic_energy_and_motion": "Sc 74%, In 20%"}, {"frequency_cm-1": 158, "symmetry": "B3g", "allowed_in": "Raman", "gruneisen_parameter": 1.4, "slope_cm-1_per_GPa": 2.2, "kinetic_energy_and_motion": "Sc 64%, In 33%"}, {"frequency_cm-1": 159, "symmetry": "B1u", "allowed_in": "infrared", "gruneisen_parameter": 1.5, "slope_cm-1_per_GPa": 2.4, "kinetic_energy_and_motion": "In 48%, Sc 48%"}, {"frequency_cm-1": 178, "symmetry": "Ag", "allowed_in": "Raman", "gruneisen_parameter": 1.56, "slope_cm-1_per_GPa": 2.9, "kinetic_energy_and_motion": "Sc 93%"}, {"frequency_cm-1": 192, "symmetry": "B3g", "allowed_in": "Raman", "gruneisen_parameter": 1.05, "slope_cm-1_per_GPa": 2.1, "kinetic_energy_and_motion": "Sc 99%"}, {"frequency_cm-1": 194, "symmetry": "B1u", "allowed_in": "infrared", "gruneisen_parameter": 1.74, "slope_cm-1_per_GPa": 3.5, "kinetic_energy_and_motion": "Sc 88%"}, {"frequency_cm-1": 203, "symmetry": "Ag", "allowed_in": "Raman", "gruneisen_parameter": 0.95, "slope_cm-1_per_GPa": 2.0, "kinetic_energy_and_motion": "Sc 100%"}, {"frequency_cm-1": 208, "symmetry": "B3u", "allowed_in": "infrared", "gruneisen_parameter": 1.08, "slope_cm-1_per_GPa": 2.3, "kinetic_energy_and_motion": "Sc 90%"}, {"frequency_cm-1": 212, "symmetry": "B2u", "allowed_in": "infrared", "gruneisen_parameter": 0.89, "slope_cm-1_per_GPa": 2.0, "kinetic_energy_and_motion": "Sc 100%"}, {"frequency_cm-1": 218, "symmetry": "B3u", "allowed_in": "infrared", "gruneisen_parameter": 0.82, "slope_cm-1_per_GPa": 1.8, "kinetic_energy_and_motion": "Sc 99%"}, {"frequency_cm-1": 226, "symmetry": "B1g", "allowed_in": "Raman", "gruneisen_parameter": 1.22, "slope_cm-1_per_GPa": 2.8, "kinetic_energy_and_motion": "Sc 98%"}, {"frequency_cm-1": 227, "symmetry": "B1u", "allowed_in": "infrared", "gruneisen_parameter": 0.93, "slope_cm-1_per_GPa": 2.2, "kinetic_energy_and_motion": "Sc 98%"}, {"frequency_cm-1": 246, "symmetry": "B2u", "allowed_in": "infrared", "gruneisen_parameter": 1.55, "slope_cm-1_per_GPa": 4.0, "kinetic_energy_and_motion": "Sc 99%"}, {"frequency_cm-1": 265, "symmetry": "Ag", "allowed_in": "Raman", "gruneisen_parameter": 1.67, "slope_cm-1_per_GPa": 4.6, "kinetic_energy_and_motion": "Sc 100%"}, {"frequency_cm-1": 266, "symmetry": "B3g", "allowed_in": "Raman", "gruneisen_parameter": 0.75, "slope_cm-1_per_GPa": 2.1, "kinetic_energy_and_motion": "Sc 90%"}, {"frequency_cm-1": 278, "symmetry": "B1g", "allowed_in": "Raman", "gruneisen_parameter": 0.83, "slope_cm-1_per_GPa": 2.4, "kinetic_energy_and_motion": "Sc 93%"}, {"frequency_cm-1": 284, "symmetry": "B1u", "allowed_in": "infrared", "gruneisen_parameter": 0.86, "slope_cm-1_per_GPa": 2.5, "kinetic_energy_and_motion": "Sc 93%"}, {"frequency_cm-1": 286, "symmetry": "B3u", "allowed_in": "infrared", "gruneisen_parameter": 0.88, "slope_cm-1_per_GPa": 2.6, "kinetic_energy_and_motion": "Sc 94%"}, {"frequency_cm-1": 291, "symmetry": "B2u", "allowed_in": "infrared", "gruneisen_parameter": 1.06, "slope_cm-1_per_GPa": 3.2, "kinetic_energy_and_motion": "Sc 97%"}, {"frequency_cm-1": 443, "symmetry": "B2u", "allowed_in": "infrared", "gruneisen_parameter": 1.67, "slope_cm-1_per_GPa": 7.6, "kinetic_energy_and_motion": "N 90%; stretches Sc–N"}, {"frequency_cm-1": 457, "symmetry": "B1g", "allowed_in": "Raman", "gruneisen_parameter": 1.85, "slope_cm-1_per_GPa": 8.8, "kinetic_energy_and_motion": "N 86%; stretches Sc–N"}, {"frequency_cm-1": 460, "symmetry": "B3u", "allowed_in": "infrared", "gruneisen_parameter": 1.83, "slope_cm-1_per_GPa": 8.7, "kinetic_energy_and_motion": "N 86%; stretches Sc–N"}, {"frequency_cm-1": 461, "symmetry": "Ag", "allowed_in": "Raman", "gruneisen_parameter": 1.34, "slope_cm-1_per_GPa": 6.4, "kinetic_energy_and_motion": "N 97%; stretches Sc–N"}, {"frequency_cm-1": 484, "symmetry": "B3g", "allowed_in": "Raman", "gruneisen_parameter": 1.69, "slope_cm-1_per_GPa": 8.5, "kinetic_energy_and_motion": "N 84%, Sc 16%; stretches Sc–N"}, {"frequency_cm-1": 487, "symmetry": "B1u", "allowed_in": "infrared", "gruneisen_parameter": 1.69, "slope_cm-1_per_GPa": 8.5, "kinetic_energy_and_motion": "N 85%, Sc 15%; stretches Sc–N"}], "bulk_modulus_GPa": 97, "percent_change_of_axes_for_1_percent_of_volume": {"a": 0.31, "b": 0.42, "c": 0.27}}, "ground_state": {"method": "r²SCAN", "program": "dft", "energy_above_hull_meV_per_atom": 34, "magnetic_order": "none"}, "notes_on_the_results": {"notes": ["If it's really a metal, free electrons largely hide the infrared lines.", "A separate calculation of its harmonic spectrum, by frozen waves, found no imaginary mode at its own wavevectors."]}, "run_times": {"this_property": ["r²SCAN relaxation in a fixed cell (12 atoms, 480 k-points, 4 steps): 4 s on one H100 GPU.", "r²SCAN relaxation in a fixed cell, 3 runs (12 atoms, 480 k-points, 4 steps): 56 to 66 s each on 4 vCPUs (Intel Xeon 6975P-C), summing to 3.1 min.", "r²SCAN relaxation in a fixed cell, 2 runs (12 atoms, 480 k-points): 38 s (2 steps) and 46 s (4 steps) on 16 vCPUs (Intel Xeon).", "r²SCAN DFPT Γ-point phonons with their ground state, 3 runs (12 atoms, 480 k-points): 72 to 89 min each on 16 vCPUs (Intel Xeon), summing to 3.9 h.", "Together these used 63 vCPU-hours and 4 s of an H100."]}}